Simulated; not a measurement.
{"formula": "VCo2Ni8", "space_group": "C2/m", "property": "magnetic moments under pressure", "method": {"name": "r²SCAN, from cells of slightly less and more volume with the shape and atoms relaxed, at 0 K", "program": "dft", "known_error": "In our tests of r²SCAN on three strongly magnetic metals, the net moment's fall with pressure was within 12% of the measured one in two of them, but three times too small in YFe₂, and in 29 crystals whose d ln m/d ln V was 1 or more, another meta-GGA found no magnetic order in half, and typically differed by a factor of two in the rest."}, "notes": ["The remaining notes are on the crystal's structure and ground state.", "r²SCAN puts the magnetic metals Cr, Fe and Co too low in energy beside many of their compounds, so one that has been made can seem unstable, most of all where that element is among its competing phases.", "r²SCAN can give a metal moments that are too large, or that the real one lacks, and can choose the wrong order."], "structure": {"cell": {"a": 12.743, "b": 3.455, "c": 5.522, "beta": 104.47}, "sites": [["V", "2a", 0, 0, 0], ["Co", "4i", 0.2744, 0, 0.371], ["Ni", "4i", 0.0914, 0, 0.4502], ["Ni", "4i", 0.1836, 0, 0.9131], ["Ni", "4i", 0.3645, 0, 0.8191], ["Ni", "4i", 0.4532, 0, 0.2729]], "relaxed_in": "r²SCAN", "starting_structure": "a calculated one from the Alexandria database"}, "values": {"log_moment_slope_with_log_volume": 1.31, "hydrostatic_bulk_modulus_GPa": 220}, "ground_state": {"method": "r²SCAN", "program": "dft", "energy_above_hull_meV_per_atom": 38, "magnetic_order": "ferrimagnetic"}, "notes_on_the_results": {"notes": ["With 2% less and more volume (steps of 0.02 in ln V), and the shape and atoms relaxed, in the same magnetic order, the pressure changes by +4.61 and −4.17 GPa, which is a bulk modulus of 220 GPa. Each 1% of volume changes a by 0.35%, b by 0.31% and c by 0.33%, and the angles too.", "The integral of the spin density's size, which is 0.90 μB per atom, changes by −2.53% when squeezed and by +2.69% when stretched, so d ln m/d ln V is 1.31. The net moment changes by −0.103 and +0.100 μB per formula unit."]}, "run_times": {"this_property": ["r²SCAN relaxation in a fixed cell, 9 runs (11 atoms, 800 k-points, spin-polarised): from 26 s (1 step) to 92 s (3 steps) on 16 vCPUs, summing to 10 min."]}}